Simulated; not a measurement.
{"film": "RhAl", "face": "RhAl(110)", "precursor": "Rh(CH2CHCH2)3", "co_reactants": ["Al(C2H5)3"], "about": "A calculated cycle of thermal atomic layer deposition (ALD), in growth on one face of the film itself, so it says nothing of nucleation on another material. Its values are calculated, and use a measurement only where they say so. The precursor and the process may never have been tried, and volatility wasn't calculated. * marks an adsorbed species, (g) a gas and (s) a solid. Formulas show which atoms are joined, and no multiple bonds.", "caveat": "In rev-vdW-DF2's tests of this slab with Cl, CO and an adatom, a finer k-mesh than the energies' moved an energy of adsorption by up to 0.04 eV (2.3%), a wider cell (where the site was the same) by 0.009 eV (0.5%), and more held layers by 0.06 eV (3.7%), where the percentages are of those energies' mean size.", "series": ["Thermal ALD on RhAl(110) with Al(C2H5)3, in which the metal's precursor changes", "Thermal ALD on RhAl(110) from Rh(CH2CHCH2)3, in which the co-reactant changes", "Thermal ALD from Rh(CH2CHCH2)3 and Al(C2H5)3, in which the film or its face changes"], "conditions": "Rh(CH2CHCH2)3 at 10 Pa for 2 s, then Al(C2H5)3 at 100 Pa for 10 s, each followed by 5 s in vacuum. Single Al(C2H5)3 units are in equilibrium with larger molecules, which are taken to land as such units with no barrier.", "method": {"slab": "The slab was cut from the crystal at rev-vdW-DF2's lattice (a = 2.990 Å), and is 6.4 Å thick, with its lowest 50% of atoms held and Al and Rh outermost. In rev-vdW-DF2 it had the lowest surface energy of 8 endings of 5 low-index faces that aren't polar, each in its smallest cell, at chemical potentials midway between those of the film's equilibria with its two neighbouring solids.", "dft": "Plane-wave PAW DFT in our DFT code. Each adsorbed fragment and each step was calculated alone on a slab about 11 to 14 Å wide. Learned potentials proposed poses and paths, and rev-vdW-DF2 gave the structures and the adsorbates' harmonic vibrations. r²SCAN+rVV10, optB88-vdW and RPBE are single points on those. optB88-vdW is close kin to rev-vdW-DF2, so their agreement shows little. RPBE has no dispersion, and can leave a molecule unbound on those structures, which acts as a false barrier to its landing, so its kinetics means little for bulky precursors.", "network": "The steps were listed by rule: the loss of each ligand, the scissions of small fragments, chosen transfers of H and of ligands, and the ways to volatile products. A step outside that list may be faster. A metal complex or silane that any of our cycles doses is taken only in the pose in which it lands, even where a step makes it on the face. Some have a form that is lower by 0.2 to about 2 eV, so such a step can be far too slow. A larger ligand breaks down only by the one or two routes that a rough search with the learned potential PET-MAD found easiest, and takes H in one order. That choice matters: for one Ru precursor, adding other cycles' carbon fragments cut the growth 7 to 600 times, and the precursor's own deposition thousands of times. The co-reactant by itself runs on all this cycle's steps, which depend on the precursor's ligands, so its own deposit, and whether growth counts as self-limited, can differ greatly between cycles on one face.", "rates": "Harmonic transition-state theory, on the adsorbates' own modes less a saddle's lowest, with those under 50 cm⁻¹ raised to that, and ideal gases with their full entropy. There's no tunnelling, and equivalent paths count once. Diffusion and a molecule's landing in its adsorbed state are assumed to have no barrier. An atom joins or leaves a solid, with no barrier, as a bare adatom. On a flat face a lone one usually lies well above the solid, so the last ligand may leave more easily at a real step or island. A metal atom can also do so with one of the face's O, as at a kink, and in a further run with one halogen. Either can give etching, which may or may not be real. Where DFT's layers of a compound film's own elements, or of Al or Zn, gather into islands, atoms also pass straight between those and the solids, which can speed etching as well as growth, though a step's values are a lone adatom's. Other atoms first have to leave theirs.", "simulation": "Our own mean-field rate equations, with 15 sites a nm² and nothing fitted to measurements, ran from the clean face for up to 100 cycles. Residues can go on building up for thousands, so even a growth that isn't marked as still changing may later fall, or stop. By-products never return, one with a metal, Si or B but no C or H leaves no faster than its vapour pressure in that functional allows (where it isn't also a reactant, and the calculated solids and 100 Pa of O2 can make it up; RPBE's is often many powers of ten above the others', and can give false etching), and the face keeps its structure. In a cycle, residues stay on top and block the face, and a solid that their chemical potentials favour is only noted. The precursor was also run by itself, on the steps that all its cycles on this face share, and once more with its metal's carbides, nitrides, oxides and phosphides free to grow and one atomic layer of the film within reach. Any carbon of its own can also become graphite, with no barrier, in a third such run, and in no other. In those three its own O, and its N except on a nitride, are crowded as its other fragments are. No other solid has a surface of its own, so the model can miss the growth of an oxide that ends a real window. The cycles ended sooner only where they repeated exactly, or were very slow to integrate. Any others are marked as still changing if their deposit varied by over 5% plus 0.005 atoms a nm² in the last 30, unless they swing. A swing's mean can depend on the time steps. The metal and each calculated compound of the film's two elements can grow, with no barrier to nucleation or to mixing, though a bare metal atom reaches a compound only through its pure solid, and one atomic layer of the earlier film can react in each cycle, or in the whole of a reactant's run by itself. Many windows rest on that depth. Bare foreign adatoms that are under 1e-20 a site name no solid, unless the face also holds islands of them, or bare carbon chains.", "crowding": "A fragment's binding weakens as in DFT's layers of it, or of one with the same two or more atoms other than H, and steeply beyond the densest, which a small cell can make too sharp for a large ligand. Any other, and NH3, is raised by the layer's spreading pressure times its van der Waals footprint, and if it's volatile by at most its binding. Any attraction in DFT's layers is left out, unless single atoms gather into islands. A gas with a calculated vapour pressure counts as volatile above 1e-4 Pa, a sharp switch that can itself start or stop the growth. Only this cycle's own layers lend their curves, so another cycle on this face may crowd the same fragment differently. A molecule that may lie on top of the layer takes almost no room, so one that evaporates slowly can pile up past a layer. A metal complex's saddle is raised as its reactants are, and any other by the mean of its two sides. There are no hydrogen bonds between unlike species, so NH3 and H2O are hindered too much. In 5678 of our rev-vdW-DF2 calculations of a fragment or a saddle in a layer of another, made after this rule was chosen, the mean rise was 0.52 eV, and 0.80 eV by this rule, whose mean error was 0.50 eV (77% of the rises' mean size). 40% of those layers were of O, CO, Cl or F, and 75% on pure metals. A full layer can jam, since a step's products need their whole size in it, which can give a false lack of growth. Growth can be very sensitive to those sizes: making one residue 7% smaller cut one cycle's a hundredfold, and giving fragments that differ only in H their own sizes, in place of one, moved some onsets by over 200 K, in several functionals alike. The model also assumes that H crowds only H, that bare metal atoms crowd only each other, that a co-reactant's own O, N, halogen, Si, B, Al or Zn species crowd only each other (but for O beside a halide or oxide precursor), and that all the rest crowd each other. In DFT's layers those groups do crowd each other. The assumption stands in for a real layer's defects and for reactions on top of it, so the groups' amounts can add up to more than a real face holds. One further run has a single group. Where a layer was calculated in two cells, and its lone fragment binds more strongly in the wider one than in the narrower, that gain is left out, as is any smaller repulsion."}, "checks_against_measurements": ["This model missed our pass mark against published processes (70% of each outcome right, and temperatures within 50 K, better than guessing their median and 75% in order). So did an earlier version, whose cases guided its changes. It ran at its own doses, on flat faces, and is fitted to no case, but wasn't built blind to any. Growth counted, self-limited or not, at any temperature that the paper tried, unless one foreign solid stayed favoured. The figures are rev-vdW-DF2's. Its new cases are too few for a pass. Of 6 processes that grew the metal, it grew it in 3, but all of those are just old cases with one more dose. In 6 that grew an oxide or a nitride, it grew no metal, but nothing else either. For 7 precursors, its temperatures of decomposition were a mean 219 K from the published ones (42% of the absolute temperature; +162 K with its sign), or 120 K (23%; +40 K) if their carbon can become graphite, against 85 K for guessing their median. Many of the published ones are only upper bounds, and one is disputed. On the old cases, which are no test of the changes, it grew the metal in 19 of the 24 that did (RPBE in 4, and rev-vdW-DF2 in 2 if every adsorbate crowds every other), and wrongly in 3 of the 11 that didn't. It was off by 78 K (16%; +58 K) in 18 lowest reported temperatures of growth, against 47 K for guessing, and by 267 K (50%; +255 K) in 8 of decomposition, or 126 K (24%; +37 K) with graphite, against 86 K. Temperatures outside 50 to 650 °C count as those ends, and without graphite 9 of the 15 precursors didn't decompose below 650 °C. Most of the processes that grew the metal burn the ligands of Ru, Rh or Ir, and none confirms the model's growth from a chloride, or of a silicide or an aluminide.", "Against the tabulated enthalpies of 26 whole reactions of 12 precursors (halides, carbonyls and RuO₄), for each molecule of precursor, the mean absolute error was 1.57 eV (47% of the mean size) in rev-vdW-DF2, 1.59 (47%) in r²SCAN+rVV10, 1.94 (57%) in optB88-vdW and 1.76 (52%) in RPBE. Every one was too far uphill in every method, so the methods' spread doesn't show this error. VASP repeated three of them in all but RPBE, and was a further 0.05 to 0.36 eV uphill (2% to 13% of the error). In rev-vdW-DF2, 93 differences between them of over 0.3 eV (5.1 on average) were 15% off, and 95% had the right sign. So rev-vdW-DF2 missed our pass mark (0.5 eV and 15%). For 3 that burn two precursors' ligands, the mean absolute error was 5.53 eV (8.9% of the mean size) in rev-vdW-DF2, 4.46 (7.1%) in r²SCAN+rVV10, 5.67 (9.1%) in optB88-vdW and 4.88 (7.8%) in RPBE. So rev-vdW-DF2 missed our pass mark (the same).", "Against 15 barriers of small molecules on Ru, Rh, Ir and NiAl, derived from measurements (three are those of functionals that match molecular beams, one of them RPBE), the mean absolute error was 0.41 eV (46% of the mean size) in rev-vdW-DF2, 0.50 (55%) in r²SCAN+rVV10, 0.35 (39%) in optB88-vdW and 0.16 (18%) in RPBE. On average rev-vdW-DF2 put the 7 from the gas 0.56 eV (77%) too low, the 5 splittings on the surface 0.29 eV (31%) too low and the 3 recombinations 0.28 eV (22%) too high. In rev-vdW-DF2, 29 differences between them of over 0.2 eV (0.87 on average) were 58% off, and 86% had the right sign. So rev-vdW-DF2 missed our pass mark (0.2 eV and 25%, with differences under 50% off and 85% right in sign). RPBE met it. Trends between faces are barely tested. No measured case had a halogen, a precursor or a large ligand, or was on Mo or a silicide.", "Against 9 binding energies of H, O and small molecules on Ru, Rh and Ir, derived from measurements, the mean absolute error was 0.33 eV (29% of the mean size) in rev-vdW-DF2, 0.49 (43%) in r²SCAN+rVV10, 0.33 (29%) in optB88-vdW and 0.29 (25%) in RPBE. In rev-vdW-DF2, all of them were too strong. RPBE's error is mostly that of NH₃ and two alkanes, which it binds too weakly or not at all. In rev-vdW-DF2, 7 differences between them of over 0.2 eV (0.61 on average) were 25% off, and 100% had the right sign. So rev-vdW-DF2 missed our pass mark (0.2 eV and 25%, with differences under 50% off and 85% right in sign). Trends between faces are barely tested. No measured case had a halogen, a precursor or a large ligand, or was on Mo or a compound."], "this_network": {"fragments": 38, "steps": {"with a saddle": 53, "with no saddle on their lowest proposed path": 1, "with an estimated top": 2}, "layers": 10}, "how_steps_are_given": "Each functional's list is the reaction energy and the barrier (electronic, in eV), and log10 of the rate constant per second at 200, 300 and 400 °C. All are for the bare face, and count from reactants that lie apart, so crowding changes them. A rate is the constant times each reactant's coverage, and a landing's is for one site at its dose's pressure. The bonds and the prefactor are rev-vdW-DF2's, and the prefactor goes with the electronic barrier at 300 °C. The lists of fastest steps rank only scissions, chosen transfers and desorption, and not additions or most other reverse steps, which may be faster.", "cycle": {"simulation": "rev-vdW-DF2's at 400 °C", "outcome": "no growth of RhAl, with solid C favoured; the co-reactant by itself, from the clean face, goes on depositing its own metal", "route": "A closed route for one unit of film, which doesn't run at any useful rate. It's pieced together from the commonest steps in any of that simulation's cycles, with a preference for taking up a co-reactant and for ordinary by-products.", "net": {"reaction": "Rh(CH2CHCH2)3(g) + Al(C2H5)3(g) → RhAl(s) + 5/2 CH3CHCH2(g) + 15/4 C2H4(g)", "electronic energy, and free energy at 200, 300 and 400 °C with each gas at 1 bar, in eV": {"rev-vdW-DF2": [-1.08, -4.41, -5.06, -5.69], "r²SCAN+rVV10": [-0.95, -4.29, -4.93, -5.56], "optB88-vdW": [-1.03, -4.36, -5.01, -5.64], "RPBE": [-1.9, -5.23, -5.88, -6.51]}, "agreement": "The functionals agree on the sign at 300 °C, where they differ by up to 0.95 eV, or 18% of its mean size.", "by_other_methods": {"about": "Enthalpy at 298 K, partly from measurement. The gases and the solid's free atoms are in each method, in Gaussians, with rev-vdW-DF2's vibrations. The atoms condense by their elements' measured enthalpies of sublimation (CRC Handbook, 2000), and a compound forms from its elements in rev-vdW-DF2. It has no spin–orbit coupling, whose lowering of a heavy atom would put deposition further downhill. No rate or simulation uses it. Against the tabulated enthalpies of 12 reductions of gaseous halides and oxides by H₂, the mean absolute error was 0.46 eV (20% of the mean size) in ωB97M-V, 0.55 (23%) in ωB97M(2) and 0.35 (15%) in CCSD(T). So ωB97M-V missed our pass mark (0.5 eV and 15%). On the 26 reactions by which the slabs' methods were checked, the mean absolute error was 0.72 eV (21% of the mean size) in ωB97M-V, 0.85 (25%) in ωB97M(2) and 0.32 (9.4%) in CCSD(T). On the 3 that burn ligands, the mean absolute error was 1.68 eV (2.7% of the mean size) in ωB97M-V, 1.68 (2.7%) in ωB97M(2) and 0.32 (2.1%) in CCSD(T) (on the 1 that gave a value). No scored case had Rh or Ir.", "enthalpy_at_25_°C_eV": {"CCSD(T)": -1.51, "ωB97M-V": -1.82, "ωB97M(2)": -1.05}}}, "doses": [{"dose": "Rh(CH2CHCH2)3", "sum": "Rh(CH2CHCH2)3(g) + Al* → RhAl(s) + 5/2 CH3CHCH2(g) + 3/4 C2*", "steps": [{"step": "Rh(CH2CHCH2)3(g) → Rh(CH2CHCH2)3*", "rev-vdW-DF2": [-0.8, 0.0, 3.7, 3.7, 3.7], "r²SCAN+rVV10": [-1.04, 0.0, 3.7, 3.7, 3.7], "optB88-vdW": [-0.82, 0.0, 3.7, 3.7, 3.7], "RPBE": [0.41, 0.41, -5.4, -4.5, -3.8]}, {"step": "Rh(CH2CHCH2)3* → Rh(CH2CHCH2)2* + CH2CHCH2*", "note": "Its top isn't a converged saddle, but is held where a learned potential's was.", "rev-vdW-DF2": [-2.44, 0.78, 5.4, 6.7, 7.6], "r²SCAN+rVV10": [-2.65, 0.84, 4.7, 6.2, 7.2], "optB88-vdW": [-2.25, 0.78, 5.4, 6.7, 7.7], "RPBE": [-1.52, 0.87, 4.4, 5.9, 7.0], "log10_prefactor": 13.6}, {"step": "Rh(CH2CHCH2)2* → Rh(CH2CHCH2)* + CH2CHCH2*", "rev-vdW-DF2": [0.09, 0.68, 6.6, 7.9, 8.9], "r²SCAN+rVV10": [0.16, 0.77, 5.6, 7.1, 8.2], "optB88-vdW": [-0.01, 0.51, 8.4, 9.4, 10.1], "RPBE": [-0.31, 0.38, 9.8, 10.6, 11.1], "bonds_at_the_saddle": "Rh–C 3.97 Å", "log10_prefactor": 13.9}, {"step": "Rh(CH2CHCH2)* → Rh* + CH2CHCH2*", "times": "1/2", "note": "Its top is the highest of several saddles.", "rev-vdW-DF2": [0.28, 1.02, 2.6, 4.4, 5.7], "r²SCAN+rVV10": [0.32, 1.06, 2.2, 4.1, 5.4], "optB88-vdW": [0.31, 1.02, 2.7, 4.4, 5.7], "RPBE": [0.49, 1.31, -0.5, 1.9, 3.5], "bonds_at_the_saddle": "Rh–C 3.11 Å", "log10_prefactor": 13.4}, {"step": "Rh(CH2CHCH2)* → Rh(CH2CHCH)* + H*", "times": "1/2", "rev-vdW-DF2": [0.13, 0.71, 6.4, 7.5, 8.2], "r²SCAN+rVV10": [0.11, 0.67, 6.8, 7.8, 8.5], "optB88-vdW": [0.28, 0.87, 4.7, 6.1, 7.0], "RPBE": [0.54, 1.02, 3.1, 4.7, 5.8], "bonds_at_the_saddle": "C–H 1.68 Å", "log10_prefactor": 13.7}, {"step": "Rh(CH2CHCH)* → Rh* + CH2CHCH*", "times": "1/2", "rev-vdW-DF2": [0.7, 0.94, 3.5, 5.2, 6.5], "r²SCAN+rVV10": [0.66, 0.96, 3.3, 5.1, 6.3], "optB88-vdW": [0.64, 0.87, 4.3, 5.9, 7.0], "RPBE": [0.62, 0.9, 4.0, 5.6, 6.8], "bonds_at_the_saddle": "Rh–C 2.92 Å", "log10_prefactor": 13.5}, {"step": "CH2CHCH* → CHCHCH* + H*", "times": "1/2", "rev-vdW-DF2": [0.03, 0.56, 8.2, 9.1, 9.7], "r²SCAN+rVV10": [0.0, 0.57, 8.1, 9.0, 9.6], "optB88-vdW": [0.09, 0.58, 8.0, 8.8, 9.5], "RPBE": [0.14, 0.65, 7.2, 8.2, 9.0], "bonds_at_the_saddle": "C–H 1.70 Å", "log10_prefactor": 14.0}, {"step": "CHCHCH* → C2H2* + CH*", "times": "1/2", "rev-vdW-DF2": [0.15, 1.21, 1.1, 3.2, 4.7], "r²SCAN+rVV10": [0.02, 1.29, 0.2, 2.5, 4.1], "optB88-vdW": [0.13, 1.18, 1.4, 3.5, 4.9], "RPBE": [0.21, 1.29, 0.2, 2.5, 4.1], "bonds_at_the_saddle": "C–C 2.36 Å", "log10_prefactor": 13.8}, {"step": "2 CH* → C2H2*", "times": "1/4", "rev-vdW-DF2": [-1.41, 0.62, 6.2, 7.4, 8.2], "r²SCAN+rVV10": [-1.43, 0.71, 5.2, 6.5, 7.5], "optB88-vdW": [-1.29, 0.72, 5.1, 6.4, 7.4], "RPBE": [-1.54, 0.56, 6.8, 7.9, 8.6], "bonds_at_the_saddle": "C–C 2.29 Å", "log10_prefactor": 12.8}, {"step": "C2H2* → CHC* + H*", "times": "3/4", "rev-vdW-DF2": [0.45, 1.49, -0.3, 2.3, 4.1], "r²SCAN+rVV10": [0.45, 1.56, -1.1, 1.6, 3.5], "optB88-vdW": [0.48, 1.54, -0.9, 1.8, 3.7], "RPBE": [0.56, 1.53, -0.7, 1.9, 3.8], "bonds_at_the_saddle": "C–H 1.58 Å", "log10_prefactor": 15.4}, {"step": "CHC* → C2* + H*", "times": "3/4", "rev-vdW-DF2": [0.17, 1.2, 1.5, 3.6, 5.1], "r²SCAN+rVV10": [0.06, 1.19, 1.7, 3.7, 5.1], "optB88-vdW": [0.21, 1.26, 0.9, 3.1, 4.6], "RPBE": [0.25, 1.27, 0.8, 3.0, 4.6], "bonds_at_the_saddle": "C–H 1.57 Å", "log10_prefactor": 14.2}, {"step": "CH2CHCH2* + H* → CH3CHCH2*", "times": "5/2", "rev-vdW-DF2": [0.12, 0.78, 4.6, 6.1, 7.2], "r²SCAN+rVV10": [0.17, 0.81, 4.3, 5.9, 7.0], "optB88-vdW": [0.03, 0.81, 4.3, 5.9, 7.0], "RPBE": [-0.07, 0.76, 4.9, 6.3, 7.4], "bonds_at_the_saddle": "C–H 1.55 Å", "log10_prefactor": 13.0}, {"step": "CH3CHCH2* → CH3CHCH2(g)", "times": "5/2", "rev-vdW-DF2": [1.03, 1.03, 6.9, 8.6, 9.8], "r²SCAN+rVV10": [1.19, 1.19, 5.1, 7.2, 8.6], "optB88-vdW": [0.98, 0.98, 7.4, 9.0, 10.2], "RPBE": [0.2, 0.2, 13.0, 13.1, 13.1], "log10_prefactor": 17.7}, {"step": "Rh* → Rh(s)", "reaction_energy_eV": {"rev-vdW-DF2": -1.04, "r²SCAN+rVV10": -1.07, "optB88-vdW": -0.93, "RPBE": -0.76}}, {"step": "Rh(s) + Al* → RhAl(s)", "reaction_energy_eV": {"rev-vdW-DF2": -1.54, "r²SCAN+rVV10": -1.76, "optB88-vdW": -1.51, "RPBE": -1.76}}]}, {"dose": "Al(C2H5)3", "sum": "Al(C2H5)3(g) + 3/4 C2* → Al* + 15/4 C2H4(g)", "steps": [{"step": "Al(C2H5)3(g) → Al(C2H5)3*", "rev-vdW-DF2": [-1.74, 0.0, 4.9, 4.8, 4.8], "r²SCAN+rVV10": [-1.99, 0.0, 4.9, 4.8, 4.8], "optB88-vdW": [-1.72, 0.0, 4.9, 4.8, 4.8], "RPBE": [-0.16, 0.0, 0.1, -0.1, -0.2]}, {"step": "Al(C2H5)3* → Al(C2H5)2* + C2H5*", "rev-vdW-DF2": [-0.13, 10.1, 10.5, 10.8], "r²SCAN+rVV10": [-0.16, 0.14, 11.1, 11.4, 11.5], "optB88-vdW": [-0.06, 0.29, 9.5, 10.0, 10.4], "RPBE": [-0.29, 0.36, 8.8, 9.4, 9.9], "bonds_at_the_saddle": "Al–C 2.68 Å", "log10_prefactor": 12.6}, {"step": "Al(C2H5)2* → Al(C2H5)* + C2H5*", "rev-vdW-DF2": [-0.21, 0.2, 11.2, 11.5, 11.7], "r²SCAN+rVV10": [-0.13, 0.22, 10.9, 11.2, 11.5], "optB88-vdW": [-0.22, 0.16, 11.6, 11.8, 12.0], "RPBE": [-0.33, 0.22, 10.9, 11.2, 11.5], "bonds_at_the_saddle": "Al–C 2.61 Å", "log10_prefactor": 13.2}, {"step": "Al(C2H5)* → Al* + C2H5*", "rev-vdW-DF2": [0.88, 1.36, -1.9, 0.6, 2.3], "r²SCAN+rVV10": [1.0, 1.44, -2.7, -0.2, 1.6], "optB88-vdW": [0.92, 1.38, -2.1, 0.3, 2.1], "RPBE": [1.27, 1.83, -6.9, -3.6, -1.3], "bonds_at_the_saddle": "Al–C 2.69 Å", "log10_prefactor": 12.5}, {"step": "C2H5* → C2H4* + H*", "times": "3", "rev-vdW-DF2": [-0.51, 0.48, 8.2, 8.9, 9.3], "r²SCAN+rVV10": [-0.65, 0.41, 8.9, 9.5, 9.9], "optB88-vdW": [-0.4, 0.6, 6.9, 7.8, 8.5], "RPBE": [-0.33, 0.62, 6.6, 7.6, 8.3], "bonds_at_the_saddle": "C–H 1.35 Å", "log10_prefactor": 13.1}, {"step": "C2* + H* → CHC*", "times": "3/4", "rev-vdW-DF2": [-0.17, 1.03, 2.5, 4.4, 5.8], "r²SCAN+rVV10": [-0.06, 1.13, 1.4, 3.5, 5.0], "optB88-vdW": [-0.21, 1.05, 2.2, 4.2, 5.6], "RPBE": [-0.25, 1.02, 2.5, 4.4, 5.8], "bonds_at_the_saddle": "C–H 1.57 Å", "log10_prefactor": 13.4}, {"step": "CHC* + H* → CH2C*", "times": "3/4", "rev-vdW-DF2": [0.06, 1.02, 2.1, 4.0, 5.4], "r²SCAN+rVV10": [0.22, 1.08, 1.5, 3.6, 5.0], "optB88-vdW": [-0.02, 1.03, 2.0, 4.0, 5.3], "RPBE": [-0.03, 1.02, 2.1, 4.1, 5.4], "bonds_at_the_saddle": "C–H 1.51 Å", "log10_prefactor": 13.0}, {"step": "CH2C* + H* → CH2CH*", "times": "3/4", "rev-vdW-DF2": [-0.13, 0.38, 8.8, 9.6, 10.1], "r²SCAN+rVV10": [-0.15, 0.38, 8.8, 9.5, 10.1], "optB88-vdW": [-0.12, 0.38, 8.8, 9.6, 10.1], "RPBE": [-0.25, 0.38, 8.8, 9.6, 10.1], "bonds_at_the_saddle": "C–H 1.71 Å", "log10_prefactor": 12.9}, {"step": "CH2CH* + H* → C2H4*", "times": "3/4", "rev-vdW-DF2": [-0.27, 0.45, 8.0, 8.9, 9.6], "r²SCAN+rVV10": [-0.22, 0.49, 7.6, 8.6, 9.3], "optB88-vdW": [-0.37, 0.46, 7.9, 8.8, 9.5], "RPBE": [-0.41, 0.45, 8.1, 9.0, 9.6], "bonds_at_the_saddle": "C–H 1.71 Å", "log10_prefactor": 12.9}, {"step": "C2H4* → C2H4(g)", "times": "15/4", "rev-vdW-DF2": [1.1, 1.1, 5.1, 6.9, 8.2], "r²SCAN+rVV10": [1.27, 1.27, 3.3, 5.5, 7.0], "optB88-vdW": [1.03, 1.03, 5.8, 7.6, 8.8], "RPBE": [0.45, 0.45, 12.0, 12.7, 13.1], "log10_prefactor": 16.6}]}]}, "competing_reactions": {"fastest_steps_of_each_reactant_and_ligand": {"Rh(CH2CHCH2)3*": [{"step": "Rh(CH2CHCH2)3* → Rh(CH2CHCH2)3(g)", "rev-vdW-DF2": [0.8, 0.8, 9.3, 10.7, 11.6], "r²SCAN+rVV10": [1.04, 1.04, 6.7, 8.6, 9.8], "optB88-vdW": [0.82, 0.82, 9.2, 10.6, 11.5], "RPBE": [-0.41, 0.0, 13.0, 13.1, 13.1], "log10_prefactor": 17.7}, {"step": "Rh(CH2CHCH2)3* → Rh(CH2CHCH2)2(CH2CHCH)* + H*", "rev-vdW-DF2": [-1.66, 0.57, 8.0, 8.9, 9.5], "r²SCAN+rVV10": [-1.82, 0.59, 7.7, 8.6, 9.3], "optB88-vdW": [-1.44, 0.61, 7.6, 8.5, 9.2], "RPBE": [-0.46, 0.71, 6.4, 7.6, 8.4], "bonds_at_the_saddle": "C–H 1.62 Å", "log10_prefactor": 13.9}, {"step": "Rh(CH2CHCH2)3* → Rh(CH2CHCH2)2* + CH2CHCH2*", "values": "as above"}], "Al(C2H5)3*": [{"step": "Al(C2H5)3* → Al(C2H5)2* + C2H5*", "values": "as above"}, {"step": "Al(C2H5)3* → Al(C2H5)3(g)", "rev-vdW-DF2": [1.74, 1.74, 1.0, 4.1, 6.3], "r²SCAN+rVV10": [1.99, 1.99, -1.6, 2.0, 4.5], "optB88-vdW": [1.72, 1.72, 1.2, 4.3, 6.4], "RPBE": [0.16, 0.16, 13.0, 13.1, 13.1], "log10_prefactor": 19.4}], "CH2CHCH2*": [{"step": "CH2CHCH2* → CH2CHCH* + H*", "rev-vdW-DF2": [0.54, 1.05, 3.1, 4.8, 6.0], "r²SCAN+rVV10": [0.45, 1.0, 3.7, 5.3, 6.4], "optB88-vdW": [0.61, 1.13, 2.3, 4.1, 5.4], "RPBE": [0.67, 1.18, 1.8, 3.7, 5.1], "bonds_at_the_saddle": "C–H 1.65 Å", "log10_prefactor": 14.1}], "C2H5*": [{"step": "C2H5* → C2H4* + H*", "values": "as above"}, {"step": "C2H5* → CH3CH* + H*", "rev-vdW-DF2": [0.09, 0.55, 7.9, 8.7, 9.2], "r²SCAN+rVV10": [0.01, 0.5, 8.4, 9.1, 9.6], "optB88-vdW": [0.22, 0.67, 6.5, 7.6, 8.3], "RPBE": [0.26, 0.69, 6.4, 7.4, 8.2], "bonds_at_the_saddle": "C–H 1.68 Å", "log10_prefactor": 13.5}, {"step": "C2H5* → CH2* + CH3*", "rev-vdW-DF2": [0.54, 1.31, -1.1, 1.2, 2.9], "r²SCAN+rVV10": [0.39, 1.28, -0.8, 1.5, 3.1], "optB88-vdW": [0.66, 1.41, -2.1, 0.4, 2.2], "RPBE": [0.8, 1.5, -3.1, -0.4, 1.4], "bonds_at_the_saddle": "C–C 2.04 Å", "log10_prefactor": 12.8}]}, "the_precursor_alone": {"about": "One dose and purge of the precursor on the clean face at 400 °C, in rev-vdW-DF2's simulation.", "gases_given_off_less_taken_up_per_nm2": {"H2(g)": 6.4, "Rh(CH2CHCH2)3(g)": -0.98, "C2H2(g)": 0.15}, "left_on_each_nm2": {"C2*": 3.5, "CH2CCH*": 0.52, "Rh*": 0.42}, "one_of_its_routes": "Rh(CH2CHCH2)3(g) → Rh(s) + 3 CH2CCH* + 3 H2(g)", "steps": [{"step": "Rh(CH2CHCH2)3(g) → Rh(CH2CHCH2)3*", "values": "as above"}, {"step": "Rh(CH2CHCH2)3* → Rh(CH2CHCH2)2(CH2CHCH)* + H*", "values": "as above"}, {"step": "Rh(CH2CHCH2)2(CH2CHCH)* → Rh(CH2CHCH2)2* + CH2CHCH*", "rev-vdW-DF2": [-0.23, 0.5, 9.0, 9.9, 10.5], "r²SCAN+rVV10": [-0.38, 0.36, 10.5, 11.1, 11.6], "optB88-vdW": [-0.2, 0.48, 9.3, 10.1, 10.7], "RPBE": [-0.38, 0.4, 10.2, 10.9, 11.3], "bonds_at_the_saddle": "Rh–C 2.98 Å", "log10_prefactor": 14.3}, {"step": "Rh(CH2CHCH2)2* → Rh(CH2CHCH2)(CH2CHCH)* + H*", "rev-vdW-DF2": [-0.48, 0.44, 9.4, 10.1, 10.6], "r²SCAN+rVV10": [-0.5, 0.44, 9.3, 10.0, 10.5], "optB88-vdW": [-0.47, 0.46, 9.1, 9.8, 10.3], "RPBE": [-0.55, 0.36, 10.1, 10.7, 11.1], "bonds_at_the_saddle": "C–H 1.56 Å", "log10_prefactor": 13.9}, {"step": "Rh(CH2CHCH2)(CH2CHCH)* → Rh(CH2CHCH2)* + CH2CHCH*", "note": "Its lowest proposed path had no saddle. Any further barrier is the height of a pose on that path over the lowest one.", "rev-vdW-DF2": [1.11, 1.5, 3.5, 5.0], "r²SCAN+rVV10": [1.1, 1.12, 1.7, 3.7, 5.2], "optB88-vdW": [1.07, 1.11, 1.9, 3.8, 5.2], "RPBE": [0.91, 1.01, 2.9, 4.7, 6.0], "log10_prefactor": 13.6}, {"step": "Rh(CH2CHCH2)* → Rh(CH2CHCH)* + H*", "values": "as above"}, {"step": "Rh(CH2CHCH)* → Rh* + CH2CHCH*", "values": "as above"}, {"step": "CH2CHCH* → CH2CCH* + H*", "times": "3", "rev-vdW-DF2": [-0.43, 0.82, 5.6, 6.9, 7.9], "r²SCAN+rVV10": [-0.51, 0.85, 5.4, 6.7, 7.6], "optB88-vdW": [-0.33, 0.89, 4.9, 6.3, 7.3], "RPBE": [-0.35, 0.94, 4.4, 5.9, 7.0], "bonds_at_the_saddle": "C–H 1.49 Å", "log10_prefactor": 14.1}, {"step": "2 H* → H2*", "times": "3", "rev-vdW-DF2": [0.47, 0.48, 7.8, 8.9, 9.7], "r²SCAN+rVV10": [0.49, 0.49, 7.6, 8.8, 9.6], "optB88-vdW": [0.45, 0.48, 8.0, 9.1, 9.9], "RPBE": [0.43, 0.45, 8.3, 9.3, 10.0], "bonds_at_the_saddle": "H–H 1.18 Å", "log10_prefactor": 13.2}, {"step": "H2* → H2(g)", "times": "3", "rev-vdW-DF2": [0.52, 0.52, 9.4, 10.3, 10.9], "r²SCAN+rVV10": [0.71, 0.71, 7.3, 8.5, 9.4], "optB88-vdW": [0.41, 0.41, 10.5, 11.2, 11.6], "RPBE": [0.3, 0.3, 11.7, 12.1, 12.5], "log10_prefactor": 14.8}, {"step": "Rh* → Rh(s)", "values": "as above"}]}, "by_thermodynamics": {"about": "Each reactant's most favourable overall reaction by itself or with the film, whatever its rate, among the calculated solids and this network's gases, by rev-vdW-DF2's free energy at 300 °C.", "Rh(CH2CHCH2)3": {"reaction": "Rh(CH2CHCH2)3(g) → Rh(s) + 21/4 C(s) + 15/4 CH4(g)", "electronic energy, and free energy at 200, 300 and 400 °C with each gas at 1 bar, in eV": {"rev-vdW-DF2": [-5.27, -6.95, -7.27, -7.58], "r²SCAN+rVV10": [-5.4, -7.09, -7.41, -7.71], "optB88-vdW": [-5.31, -6.99, -7.31, -7.62], "RPBE": [-4.77, -6.46, -6.78, -7.08]}, "agreement": "The functionals agree on the sign at 300 °C, where they differ by up to 0.63 eV, or 9% of its mean size."}, "Al(C2H5)3": {"reaction": "Al(C2H5)3(g) → 1/4 Al4C3(s) + 3/2 C(s) + 15/4 CH4(g)", "electronic energy, and free energy at 200, 300 and 400 °C with each gas at 1 bar, in eV": {"rev-vdW-DF2": [-2.5, -4.0, -4.27, -4.53], "r²SCAN+rVV10": [-2.67, -4.17, -4.44, -4.7], "optB88-vdW": [-2.47, -3.97, -4.24, -4.5], "RPBE": [-2.22, -3.72, -3.99, -4.25]}, "agreement": "The functionals agree on the sign at 300 °C, where they differ by up to 0.45 eV, or 11% of its mean size."}}, "decomposition_in_the_gas": {"method": "Single points in Gaussian bases in our DFT code, on PBE0-D3(BJ) structures, for the single steps that a search with the learned potential OrbMol-v2 found likeliest. Saddles have transition-state theory's rates, and bonds that break without one a ceiling, from rejoining at every collision. The rates are for 10 Pa of the vapour in 100 Pa of N2, and are forward ones alone, so less is lost where the products rejoin. Surfaces, chains and routes of several steps aren't counted, and can be far faster. Against 5 measured rates of silanes' and aluminium alkyls' eliminations at high pressure, the rates were off by a mean factor of 18.1 in ωB97M-V, 19.8 in PBE0-D3(BJ) and 86.0 in r²SCAN-D4. As free-energy barriers, in ωB97M-V, 8 differences between them of over 0.2 eV (0.68 on average) were 29% off, and 100% had the right sign. So ωB97M-V missed our pass mark (tenfold, with differences under 50% off and 85% right in sign). No transition metal's rate was checked, nor the slowing at low pressure. These rates aren't in the simulation.", "Rh(CH2CHCH2)3": {"fastest_at_400_°C": "Rh(CH2CHCH2)3 → Rh(CH2CHCH2)2 + CH2CHCH2", "doubts": ["Some of these results are doubtful; see the notes after them."], "log10 of a ceiling on the calculated channels' forward rate per second at 200, 300 and 400 °C": {"ωB97M-V": [-1.8, 1.6, 3.9], "PBE0-D3(BJ)": [-2.3, 1.6, 4.2], "r²SCAN-D4": [-3.0, 1.0, 3.7], "ωB97M(2)": [-7.4, -2.7, 0.6], "CCSD(T)": [-5.3, -1.0, 2.1]}, "notes_on_the_results": {"doubts": ["The total lacks Rh(CH2CHCH2)3 → RhH(CH2CHCH2)2 + CH2CCH2, which has no rate but may be faster.", "ωB97M-V's energy of Rh(CH2CHCH2)3 → Rh(CH2CHCH2)2 + CH2CHCH2 is 34 kJ/mol below CCSD(T)'s 261 (both electronic), so the main value is unsure.", "The energy of Rh(CH2CHCH2)3 → Rh(CH2CHCH2)2 + CH2CHCH2 by ωB97M(2) lies 51 kJ/mol outside the other functionals' 221 to 227 (all electronic). Either side may be wrong."]}}, "Al(C2H5)3": {"fastest_at_400_°C": "Al(C2H5)3 → AlH(C2H5)2 + C2H4", "log10 of the calculated channels' forward rate per second at 200, 300 and 400 °C": {"ωB97M-V": [-1.5, 1.0, 2.8], "PBE0-D3(BJ)": [-0.8, 1.6, 3.3], "r²SCAN-D4": [0.5, 2.6, 4.2], "ωB97M(2)": [-2.0, 0.6, 2.4], "CCSD(T)": [-1.8, 0.8, 2.6]}}}}, "simulated_growth": {"about": "Simulated every 25 °C. Growth is the metal's atoms a nm² in the last cycle, and counts from 0.15. It's unlimited, as in chemical vapour deposition, if it's over 30 or if a dose of the precursor by itself still deposits over a quarter as much after 200 to 1,900 s of it, on the shared steps, which lack any traps or routes that this cycle's add. That deposit may then still be changing, by tenfold or more. What one reactant deposits otherwise is named at about that share, and etching is a net loss of the metal. Such rates assume an endless supply of gas. Self-limited growth needn't be saturated, since the cycle may clear the residues that stop a reactant by itself. A window is where growth is self-limited, the metal's share of the deposit is within 9 at.% of the film's, the precursor doesn't go on depositing with its residues, and no foreign solid is named. One is named only if it's favoured at the end of every dose (in unlimited growth, of the precursor's), among the elements and the incomplete set of compounds, nearly all binary, that were calculated. The face also has to hold over one atom a nm² of each of its foreign elements, even if only in whole ligands, so a solid may be favoured within a window too. Of several, the one that gains most for each of its atoms is named, though another may be more stable. All four functionals put every checked deposition from a halide, a carbonyl or RuO4 too far uphill, by about half of its enthalpy's mean size, so a lack of growth, or etching, may be false even where they agree.", "doubt": "The precursor's carbon has no sink in the model's main runs, so any that stays shuts the face, and limits the growth by assumption. A lack of deposition by the precursor alone, or a window's upper end, is therefore no sign that it's stable. In the other limit, if its carbon can also become graphite with no barrier, which may be too easy, the precursor alone first goes on depositing at 325 °C in rev-vdW-DF2. Only bare C atoms and chains become graphite, so any other fragments can jam the face, and delay that by over 100 K. In rev-vdW-DF2 the equations couldn't be integrated at some temperatures up to 400 °C, which count as giving no growth.", "rev-vdW-DF2": {"outcomes": {"50 to 125 °C": "no growth of RhAl, with solid C favoured", "150 °C": "the equations couldn't be integrated", "175 to 375 °C": "no growth of RhAl, with solid C favoured", "400 to 475 °C": "no growth of RhAl, with solid C favoured; the co-reactant by itself, from the clean face, goes on depositing its own metal", "500 to 650 °C": "the cycles deposit an excess of the co-reactant's metal, with solid C favoured; the co-reactant by itself, from the clean face, goes on depositing its own metal"}, "°C": [100, 200, 250, 300, 350, 400], "Rh in a cycle": [0, 0, 0, 0, 0, 0], "Al in a cycle": [0, 0, 0, 0.047, 0.11, 0.19], "Rh from the precursor alone, with no sink for its carbon": [0, 0, 0, 0, 0, 0], "Rh from the precursor alone, if its residues can form solids, and its carbon graphite, with no barrier": [0, 0, 0, 0.087, 2.4, 26], "atoms from Al(C2H5)3 alone, in one dose after a long exposure of the clean face": [0, 0.0085, 0.019, 0.011, 0.064, 0.18], "still_changing_in_the_last_cycle": "300 to 375 °C", "C left in broken ligands by its first dose": [7.3, 9.5, 11, 11, 9.7, 8.5], "at_400_°C_where_the_cycles_give_no_growth": {"left_on_each_nm2": {"Al*": 16, "Al(C2H5)*": 4.7, "C2*": 4.7}, "most_limiting_step": "C2H5* → C2H4* + H*, in the dose and purge of Al(C2H5)3. Its barrier on the bare face is 0.48 eV. Made ten times faster both ways, it raises the growth a few cycles later from 1.7e-05 to 0.0017, the most of 3 tried that pile up no residue. Over the last 20 of 200 more cycles the mean growth is 0.0017 with that haste, and 1.7e-05 without."}}, "r²SCAN+rVV10": {"outcomes": {"50 to 100 °C": "no growth of RhAl", "125 to 250 °C": "no growth of RhAl, with solid C favoured", "275 to 375 °C": "no growth of RhAl, with solid C favoured; the co-reactant by itself, from the clean face, goes on depositing its own metal", "400 to 650 °C": "the cycles deposit an excess of the co-reactant's metal, with solid C favoured; the co-reactant by itself, from the clean face, goes on depositing its own metal"}, "°C": [100, 150, 200, 250, 300, 350, 400], "Rh in a cycle": [0, 0, 0, 0, 0, 0, 0], "Al in a cycle": [0, 0, 0, 0, 0, 0.11, 5.2], "Rh from the precursor alone, with no sink for its carbon": [0, 0, 0, 0, 0, 0, 0], "Rh from the precursor alone, if its residues can form solids, and its carbon graphite, with no barrier": [0, 0, 0, 0, 0, 0, 1.3], "atoms from Al(C2H5)3 alone, in one dose after a long exposure of the clean face": [0, 0, 0, 0.11, 0.69, 2.5, 5.9], "still_changing_in_the_last_cycle": "350 to 400 °C", "C left in broken ligands by its first dose": [7.3, 7.4, 7.6, 8.2, 10, 12, 11], "at_375_°C_where_the_cycles_give_no_growth": {"left_on_each_nm2": {"Al*": 16, "Al(C2H5)*": 4.7, "C2*": 2.1, "CH2CCH*": 2.1}, "most_limiting_step": "C2H5* → C2H4* + H*, in the dose and purge of Al(C2H5)3. Its barrier on the bare face is 0.41 eV. Made ten times faster both ways, it raises the growth a few cycles later from 0.00064 to 0.0011, the most of 30 tried that pile up no residue. Over the last 20 of 200 more cycles the mean growth is 0.0013 with that haste, and 0.00075 without."}}, "optB88-vdW": {"outcomes": {"50 to 625 °C": "no growth of RhAl, with solid C favoured", "650 °C": "no growth of RhAl, with solid C favoured; the co-reactant by itself, from the clean face, goes on depositing its own metal"}, "°C": [100, 150, 200, 250, 300, 350, 400], "Rh in a cycle": [0, 0, 0, 0, 0, 0, 0], "Al in a cycle": [0, 0, 0, 0, 0.0092, 0.069, 0.026], "Rh from the precursor alone, with no sink for its carbon": [0, 0, 0, 0, 0, 0, 0], "Rh from the precursor alone, if its residues can form solids, and its carbon graphite, with no barrier": [0, 0, 0, 0, 0.39, 9.0, 45], "still_changing_in_the_last_cycle": "325 to 575 °C", "C left in broken ligands by its first dose": [6.6, 8.2, 9.3, 11, 9.4, 8.7, 8.1], "at_400_°C_where_the_cycles_give_no_growth": {"left_on_each_nm2": {"Al*": 12, "C2*": 5.4, "Al(C2H5)*": 4.7}}}, "RPBE": {"outcomes": {"50 to 125 °C": "no growth of RhAl", "150 to 650 °C": "no growth of RhAl, with solid C favoured"}, "°C": [100, 150, 200, 250, 300, 350, 400], "Rh in a cycle": [0, 0, 0, 0, 0, 0, 0], "Al in a cycle": [0, 0, 0, 0, 0, 0, 0], "Rh from the precursor alone, with no sink for its carbon": [0, 0, 0, 0, 0, 0, 0], "Rh from the precursor alone, if its residues can form solids, and its carbon graphite, with no barrier": [0, 0, 0, 0, 0, 0, 0], "still_changing_in_the_last_cycle": "375 °C", "C left in broken ligands by its first dose": [0, 0, 0, 0, 0, 0, 0], "at_400_°C_where_the_cycles_give_no_growth": {"left_on_each_nm2": {"C2*": 4.0, "Al(C2H5)*": 1.7, "Al*": 1.6}}}, "rev-vdW-DF2, if every adsorbate crowds every other": {"50 °C": "no growth of RhAl", "75 to 650 °C": "no growth of RhAl, with solid C favoured"}}, "one_simulated_cycle": {"about": "Cycle 100 of rev-vdW-DF2's simulation at 400 °C, on each nm². Only the largest amounts are given.", "doses": [{"dose": "Rh(CH2CHCH2)3", "gases_given_off_less_taken_up": {}, "left_after_its_purge": {"Al*": 16, "Al(C2H5)*": 4.7, "C2*": 4.7}, "change_in_solids": {}}, {"dose": "Al(C2H5)3", "gases_given_off_less_taken_up": {"C2H4(g)": 0.55, "H2(g)": 0.3, "Al(C2H5)3(g)": -0.19, "C2H2(g)": 0.021}, "left_after_its_purge": {"Al*": 16, "Al(C2H5)*": 4.7, "C2*": 4.7}, "change_in_solids": {"Al(s)": 0.19}}]}, "simulated_window_up_to_400_°C": {"rev-vdW-DF2": "none", "r²SCAN+rVV10": "none", "optB88-vdW": "none", "RPBE": "none", "agreement": "No functional has one.", "rev-vdW-DF2, if every adsorbate crowds every other": "none"}}